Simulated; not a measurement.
{"formula": "ZnSn2Bi", "space_group": "R3m", "property": "Mössbauer parameters", "of": {"nucleus": "119Sn"}, "method": {"name": "r²SCAN+rVV10", "program": "dft", "known_error": "In our tests its isomer shifts missed 27 measured ones by 0.12 mm/s on average, and its splittings were typically a quarter off, and too large for tin(II)."}, "notes": ["The parameters are for atoms at rest. Velocities are for the γ ray of 23.87 keV. The splitting has the sign of eQVzz, for the excited level's tabulated quadrupole moment Q of −132 mb (Stone, IAEA, INDC(NDS)-0833, 2021). A site's number counts its element's sites in the structure's order.", "The isomer shift is against CaSnO₃ or SnO₂, from the density at the nucleus by a straight line that is fitted to the measured shifts of 27 sites. How well it ranks similar crystals hasn't been tested.", "Spin–orbit coupling is left out, which can move the gradients at and beside Sn and Bi. In our tests it moved some heavy elements' by next to nothing, and Bi's in Bi₂Se₃ by over half."], "structure": {"cell": {"a": 4.349, "c": 19.518}, "sites": [["Zn", "3a", 0, 0, 0], ["Sn", "3a", 0, 0, 0.3953], ["Sn", "3a", 0, 0, 0.5984], ["Bi", "3a", 0, 0, 0.8332]], "relaxed_in": "r²SCAN+rVV10", "starting_structure": "a calculated one from the Alexandria database"}, "values": {"sites": {"Sn1": {"isomer_shift_mm_per_s": 2.62, "quadrupole_splitting_mm_per_s": -0.77, "Vzz_1e21_V_per_m2": 9.28, "asymmetry": 0, "Vzz_axis": "along c"}, "Sn2": {"isomer_shift_mm_per_s": 2.61, "quadrupole_splitting_mm_per_s": -0.37, "Vzz_1e21_V_per_m2": 4.5, "asymmetry": 0, "Vzz_axis": "along c"}}, "mean_isomer_shift_mm_per_s": 2.61}, "ground_state": {"method": "r²SCAN+rVV10", "program": "dft", "energy_above_hull_meV_per_atom": 144, "magnetic_order": "none"}, "notes_on_the_results": {"notes": ["By Löwdin's projections, Sn1's valence shell holds 1.75 s and 2.74 p electrons, of which the p orbital along the axis of Vzz holds 0.80 electrons, and the two across it 0.97 each on average; Sn2's valence shell holds 1.73 s and 2.66 p electrons, of which the p orbital along the axis of Vzz holds 0.83 electrons, and the two across it 0.92 each on average. These counts move charge from anions to cations, so they compare only between sites with like neighbours, and to about 0.03 electron. In our tests an imbalance of under 0.2 electron followed the gradient poorly. In a few test crystals an s electron was worth about +3.6 mm/s of shift, and a p electron −0.4."]}, "run_times": {"this_property": ["r²SCAN+rVV10 single point with electric field gradients, 2 runs (4 atoms): 7 s (4,000 k-points) and 25 s (10,584 k-points) on 16 vCPUs (AMD EPYC).", "r²SCAN+rVV10 single point (4 atoms, 2,048 k-points): 26 s on 4 vCPUs (AMD EPYC).", "Together these used 10 vCPU-minutes."]}}